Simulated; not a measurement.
{"formula": "AgInP2O7", "space_group": "P2_1/c", "property": "surface energy and band edges", "of": {"face": "(0 0 1)", "termination": "half a plane of In, with Ag at 0.52 Å, O at 0.85 Å, 2 O at 1.08 Å, 2 O at 1.28 Å, O at 1.45 Å, O at 1.67 Å, P at 1.78 Å, P at 1.91 Å, P at 2.59 Å, P at 2.72 Å, O at 2.83 Å, O at 3.05 Å, 2 O at 3.22 Å, 2 O at 3.42 Å, O at 3.65 Å, Ag at 3.98 Å, 2 In at 4.54 Å and Ag at 5.09 Å beneath it as cut"}, "method": {"name": "r²SCAN on a slab, with HSE06 for the band edges that are marked so", "program": "dft", "known_error": "In our tests on ten faces, ionisation energies were on average 0.4 eV off in HSE06 and 0.8 in r²SCAN, and up to 1.1 and 1.7 too low (MgO), and seven faces' affinities 0.3 and 0.4 eV off on average, and up to 0.9 and 1.2; the surface energy is untested."}, "notes": ["The band edges are the crystal's own, and leave out the face's states in the gap.", "The cut leaves half of one plane on each side, and a face that ends in a whole plane can have very different values.", "The slab is bare and stoichiometric. A learned potential (PET-OMat) chose its cut and starting positions, from which r²SCAN relaxed it, with its middle held. A reconstruction may have been missed.", "The remaining notes are on the crystal's structure and ground state.", "r²SCAN puts Cu's and Ag's filled d levels too high, so such a compound's gap is typically 0.8 to 1.5 eV too narrow, and can close."], "caution": "Some of these results are doubtful; see the notes after them.", "values": {"surface_energy_J_per_m2": 1.07, "ionisation_energy_eV": 7.74, "electron_affinity_eV": 4.61, "ionisation_energy_hse06_eV": 8.74, "electron_affinity_hse06_eV": 4.25, "gap_at_face_eV": 2.61, "filled_surface_states_above_valence_top_eV": 0.52, "tensile_surface_stress_averaged_over_directions_N_per_m": -0.6, "outer_atoms_move_out_from_slab_middle_A": {"In": -1.42}}, "structure": {"cell": {"a": 7.504, "b": 8.302, "c": 9.859, "beta": 111.93}, "sites": [["Ag", "4e", 0.2021, 0.0293, 0.1895], ["In", "4e", 0.2453, 0.0041, 0.7461], ["P", "4e", 0.1769, 0.7114, 0.9484], ["P", "4e", 0.4216, 0.2476, 0.0376], ["O", "4e", 0.0439, 0.5889, 0.8465], ["O", "4e", 0.1347, 0.6145, 0.3939], ["O", "4e", 0.1941, 0.7032, 0.1065], ["O", "4e", 0.3251, 0.2156, 0.8751], ["O", "4e", 0.309, 0.1334, 0.5877], ["O", "4e", 0.3785, 0.6627, 0.9368], ["O", "4e", 0.471, 0.0936, 0.1305]], "relaxed_in": "r²SCAN", "starting_structure": "a measured one from the Crystallography Open Database", "slab": {"atoms": 132, "thickness_A": 27.4, "surface_cell": {"a": 7.5, "b": 8.3, "gamma": 90.0}}}, "ground_state": {"method": "r²SCAN", "program": "dft", "energy_above_hull_meV_per_atom": 0, "magnetic_order": "none"}, "notes_on_the_results": {"notes": ["Relaxing moves In atoms by up to 1.6 Å, so the values are of a face that has rearranged, and may no longer end as it was cut.", "The cut breaks 9.6 In–O (2.12 to 2.18 Å) and 3.2 Ag–O (2.48 Å) bonds per nm², besides 6.4 Ag–O (2.72 to 2.80 Å) contacts, for the two new faces together.", "Another cut of this face gives 1.06 J/m²."]}, "run_times": {"this_property": ["The learned potential PET-OMat, first guess at the structure, which DFT may not use (44 atoms): 14 s on 4 vCPUs (AMD EPYC).", "The learned potential PET-OMat, screening and relaxations of candidate slabs, 4 runs: from 3.7 min (at most 128 atoms, 1 face) to 18 min (at most 200 atoms, 7 faces) on 16 vCPUs, summing to 35 min.", "r²SCAN relaxation in a fixed cell, 8 runs (cell with vacuum): from 43 s (88 atoms, 4 k-points, 8 steps) to 1.9 min (132 atoms, 6 k-points, 9 steps) on 16 vCPUs (AMD EPYC), summing to 10 min.", "r²SCAN single point, 15 runs: from 9 s (44 atoms, 3×3×3 k-mesh) to 64 s (88 atoms, 6 k-points, cell with vacuum) on 16 vCPUs (AMD EPYC), summing to 8.4 min.", "r²SCAN single point with band energies, 5 runs: from 10 s (44 atoms, 20 k-points, bands at 1 k-point) to 2.5 min (132 atoms, 9 k-points, bands at 20 k-points, cell with vacuum) on 16 vCPUs (AMD EPYC), summing to 8.9 min.", "r²SCAN single point with band energies (44 atoms, 12 k-points, bands at 1 k-point): 24 s on 4 vCPUs (AMD EPYC).", "HSE06 single point, 5 runs: from 23 s (44 atoms, 12 k-points) to 3.6 min (88 atoms, 4 k-points, cell with vacuum) on 16 vCPUs (AMD EPYC), summing to 11 min.", "Together these used 20 vCPU-hours.", "These runs were for 4 cuts of its faces together."]}}